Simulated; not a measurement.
{"material": "amorphous Nb₀.₈Tb₀.₂O₂.₃ on GaN", "family": "amorphous insulators on GaN and silicon carbide", "design": {"channel": "GaN", "host": "Nb", "guest": "Tb", "share": 0.2, "nitrogen": 0}, "what": "one cell of amorphous Nb₀.₈Tb₀.₂O₂.₃", "formula": "Nb24Tb6O69", "method": "Quenched from the melt with the learned potential PET-MAD, which also gave the vibrations, and relaxed with its cell in r²SCAN (our DFT code). The gap with vibrations is from one snapshot, so its difference from the gap at rest is noisy. A gap is at Γ. It passes over one filled level for every 20 anions, and up to as many empty ones that are spread over fewer than ten atoms. Our DFT code is version 0.2.0, and VASP is version 6.6.1, in our patched build r10. PET-MAD gives forces in two ways, as the gradient of its energy and by a quicker direct prediction, which needn't agree with it. This cell was quenched with the gradient, and the glasses in the method's own check against measurements with the direct forces. The optical permittivity is from r²SCAN in VASP.", "check_against_measurements": {"summary": "Barriers for holes were compared with 18 photoemission values from three groups, mostly of simple oxides on GaN. A change of insulator within one group's values was 0.63 eV off, against 1.03 eV for predicting no change, but among the metal oxides alone it was hardly better than predicting no change. Barriers for electrons failed the same check (1.6 eV off, no better than no change), and oxynitrides, the interface's own dipole and the other properties are unchecked.", "properties": {"barrier for holes": {"bar": "missed, with an error in a change of 0.63 eV, where 0.5 was allowed and predicting no change gives 1.03", "least_change_taken_as_resolved": "0.65 eV"}}, "failed": {"barrier for electrons": "an error in a change of 1.63 eV, against a bar of 0.50 and 1.60 for predicting no change"}}, "known_limit": "Against 12 measured cases on GaN and SiC, ten of this method's conduction edges were within about 0.8 eV, as often high as low. MgO's was about 3 eV too low, and that of an oxide of Al and Ti 1.5 eV too high. So a change in the barrier for electrons between insulators was no better than predicting none. Where our DFT code holds a lanthanide's 4f shell in the core, it uses pslibrary's PAW files with an added f projector. That projector was set by agreement with VASP, so a repeat in VASP isn't wholly independent.", "caveats": ["The learned potential treated Tb as Y. DFT has Tb with its 4f shell in the core, so the edges leave out any 4f levels.", "By our own rule, a cell is partly crystallised if its cations' strongest Bragg peak is over half a perfect crystal's. Glassy ones have 0.15 to 0.4 of it, and some lie between.", "The hybrid's gaps of these glasses can miss those of real films by about 2 eV either way. Silica's is 9.9 eV against a measured 8.9 (Afanas'ev and Stesmans, 2000), and MgO's barriers on GaN are 2.3 eV for holes and 0.1 for electrons, against a measured 1.2 and 2.8 (Supardan and colleagues, 2019)."], "quench_ps": 14.7, "partly_crystallised": false, "density_g_cm3": 4.834, "optical_permittivity_zz": 4.233, "gap_ev": {"r2scan": 3.461, "hse06": 4.48, "dielectric_dependent_pbe0": 5.121, "dielectric_dependent_pbe0_with_vibrations": 4.835}, "cations": {"Nb": {"anions_around": 5.458, "median_bond_angstrom": 1.95}, "Tb": {"anions_around": 7.333, "median_bond_angstrom": 2.341}}, "largest_force_left_ev_angstrom": 0.206, "structure_from_learned_potential": {"lattice_angstrom": [[11.714, 0.0, 0.0], [0.0, 11.714, 0.0], [0.0, 0.0, 11.714]], "sites_fractional": [["Nb", 0.6652, 0.8377, 0.2988], ["O", 0.1947, 0.4537, 0.7472], ["O", 0.4105, 0.5279, 0.7988], ["O", 0.2128, 0.5127, 0.2091], ["Nb", 0.1199, 0.9557, 0.3879], ["Nb", 0.5633, 0.5463, 0.3915], ["Tb", 0.3989, 0.7742, 0.3587], ["Nb", 0.6686, 0.7923, 0.8271], ["O", 0.7886, 0.1736, 0.5225], ["O", 0.5347, 0.9116, 0.3312], ["O", 0.8934, 0.65, 0.6795], ["Nb", 0.8532, 0.588, 0.3127], ["O", 0.6575, 0.0854, 0.1711], ["O", 0.3799, 0.1242, 0.4062], ["O", 0.3938, 0.0766, 0.6618], ["Tb", 0.308, 0.0779, 0.2307], ["Nb", 0.7195, 0.545, 0.0272], ["O", 0.6001, 0.8937, 0.9329], ["Nb", 0.9517, 0.305, 0.1044], ["O", 0.8262, 0.5728, 0.1492], ["O", 0.8816, 0.2447, 0.9684], ["O", 0.0486, 0.4645, 0.5828], ["O", 0.1293, 0.2302, 0.6098], ["O", 0.2298, 0.6861, 0.4026], ["O", 0.2484, 0.5648, 0.9588], ["Nb", 0.4652, 0.2522, 0.0054], ["O", 0.5766, 0.6996, 0.3053], ["O", 0.1083, 0.7548, 0.1105], ["Tb", 0.0558, 0.0668, 0.6732], ["Nb", 0.834, 0.2844, 0.8174], ["Nb", 0.1587, 0.6788, 0.2673], ["O", 0.8414, 0.1494, 0.2808], ["O", 0.7188, 0.6805, 0.9328], ["O", 0.3637, 0.7358, 0.7187], ["Nb", 0.6689, 0.3029, 0.5399], ["Nb", 0.842, 0.0729, 0.4174], ["O", 0.0582, 0.6677, 0.8368], ["Nb", 0.1882, 0.3689, 0.599], ["O", 0.07, 0.1922, 0.066], ["O", 0.807, 0.8467, 0.7809], ["Nb", 0.1809, 0.3763, 0.2859], ["O", 0.4012, 0.3973, 0.9929], ["O", 0.3423, 0.3384, 0.6564], ["O", 0.7013, 0.2067, 0.802], ["O", 0.5618, 0.283, 0.1324], ["O", 0.6985, 0.5068, 0.3213], ["Nb", 0.6911, 0.2335, 0.2243], ["O", 0.5806, 0.5327, 0.0897], ["O", 0.7458, 0.4272, 0.9313], ["O", 0.0702, 0.823, 0.3211], ["O", 0.607, 0.6846, 0.7213], ["O", 0.0151, 0.5905, 0.2978], ["Tb", 0.0793, 0.4947, 0.8874], ["O", 0.8006, 0.3355, 0.1664], ["O", 0.857, 0.5239, 0.4706], ["Nb", 0.491, 0.7676, 0.6369], ["Nb", 0.9641, 0.7786, 0.7751], ["O", 0.574, 0.2133, 0.6121], ["O", 0.5689, 0.8957, 0.7131], ["O", 0.3118, 0.7086, 0.2014], ["O", 0.6495, 0.2633, 0.3714], ["O", 0.1237, 0.0693, 0.2861], ["O", 0.2749, 0.2703, 0.2306], ["O", 0.1442, 0.0719, 0.8403], ["O", 0.7773, 0.3768, 0.6427], ["O", 0.2139, 0.2993, 0.8997], ["Nb", 0.3365, 0.6678, 0.8756], ["O", 0.4529, 0.2575, 0.8381], ["Nb", 0.351, 0.0259, 0.5227], ["Nb", 0.5779, 0.981, 0.0706], ["O", 0.8047, 0.7317, 0.3388], ["Nb", 0.1839, 0.1539, 0.9655], ["O", 0.9327, 0.4301, 0.7817], ["Nb", 0.1326, 0.8603, 0.9997], ["O", 0.3384, 0.1629, 0.0443], ["O", 0.7512, 0.9454, 0.3997], ["O", 0.0347, 0.8723, 0.6782], ["Tb", 0.3927, 0.5544, 0.1181], ["O", 0.5552, 0.1094, 0.9646], ["O", 0.2481, 0.8074, 0.9053], ["Tb", 0.5503, 0.1014, 0.7652], ["O", 0.2209, 0.3929, 0.4414], ["O", 0.0329, 0.3258, 0.255], ["O", 0.4453, 0.5062, 0.3026], ["O", 0.4987, 0.6664, 0.5047], ["O", 0.2811, 0.9279, 0.3541], ["O", 0.1906, 0.0035, 0.5424], ["O", 0.9282, 0.1851, 0.7429], ["Nb", 0.3419, 0.3887, 0.8105], ["O", 0.191, 0.9977, 0.0609], ["O", 0.4244, 0.8776, 0.5281], ["Nb", 0.9013, 0.5007, 0.6257], ["O", 0.4458, 0.6877, 0.9769], ["O", 0.5794, 0.4359, 0.5124], ["O", 0.9825, 0.0211, 0.4779], ["O", 0.0033, 0.4347, 0.0463], ["O", 0.4382, 0.9689, 0.1281], ["O", 0.9968, 0.8724, 0.9157], ["O", 0.6796, 0.8635, 0.1446]]}, "structure_after_r2scan": {"lattice_angstrom": [[11.65, -0.402, 0.003], [-0.402, 11.21, -0.341], [0.003, -0.341, 11.301]], "sites_fractional": [["Nb", 0.6881, 0.7887, 0.27], ["O", 0.1972, 0.4798, 0.7512], ["O", 0.4315, 0.5415, 0.7957], ["O", 0.2271, 0.5053, 0.1982], ["Nb", 0.1055, 0.9471, 0.4045], ["Nb", 0.5707, 0.5418, 0.3702], ["Tb", 0.4111, 0.8053, 0.3357], ["Nb", 0.696, 0.8566, 0.7985], ["O", 0.7403, 0.1152, 0.4909], ["O", 0.6021, 0.8784, 0.3649], ["O", 0.8693, 0.6324, 0.6803], ["Nb", 0.8474, 0.5417, 0.3066], ["O", 0.6593, 0.0979, 0.1653], ["O", 0.3634, 0.1488, 0.4406], ["O", 0.3841, 0.0689, 0.6937], ["Tb", 0.2801, 0.0609, 0.2185], ["Nb", 0.7429, 0.6135, 0.0075], ["O", 0.638, 0.9556, 0.9185], ["Nb", 0.9816, 0.2711, 0.1703], ["O", 0.799, 0.6556, 0.1632], ["O", 0.8088, 0.2426, 0.0601], ["O", 0.0507, 0.4719, 0.5783], ["O", 0.0883, 0.2343, 0.6275], ["O", 0.246, 0.6739, 0.3922], ["O", 0.274, 0.5722, 0.9456], ["Nb", 0.4165, 0.2475, 0.029], ["O", 0.5392, 0.6756, 0.2455], ["O", 0.0885, 0.6724, 0.0759], ["Tb", 0.0144, 0.0512, 0.6876], ["Nb", 0.8472, 0.2983, 0.9027], ["Nb", 0.1607, 0.6676, 0.261], ["O", 0.8845, 0.167, 0.282], ["O", 0.7756, 0.7339, 0.8895], ["O", 0.3817, 0.7503, 0.698], ["Nb", 0.6627, 0.2781, 0.5189], ["Nb", 0.8421, 0.0527, 0.3861], ["O", 0.0434, 0.6662, 0.8441], ["Nb", 0.1811, 0.367, 0.6117], ["O", 0.0315, 0.138, 0.0795], ["O", 0.8351, 0.915, 0.7423], ["Nb", 0.274, 0.3861, 0.2919], ["O", 0.3816, 0.4084, 0.0146], ["O", 0.322, 0.3234, 0.6787], ["O", 0.7205, 0.2333, 0.8303], ["O", 0.5656, 0.3004, 0.1054], ["O", 0.6699, 0.4615, 0.2574], ["Nb", 0.6971, 0.2835, 0.1931], ["O", 0.5941, 0.5754, 0.0178], ["O", 0.8037, 0.4698, 0.9656], ["O", 0.0676, 0.8024, 0.3197], ["O", 0.6217, 0.7212, 0.7073], ["O", 0.0017, 0.575, 0.2807], ["Tb", 0.0869, 0.5044, 0.9279], ["O", 0.8541, 0.3804, 0.2345], ["O", 0.855, 0.504, 0.4606], ["Nb", 0.5094, 0.7872, 0.6107], ["Nb", 0.9475, 0.7677, 0.7779], ["O", 0.5652, 0.2169, 0.6213], ["O", 0.5945, 0.9354, 0.689], ["O", 0.297, 0.7298, 0.1813], ["O", 0.6538, 0.2487, 0.3448], ["O", 0.1066, 0.065, 0.3064], ["O", 0.3471, 0.2606, 0.2131], ["O", 0.1456, 0.0615, 0.8285], ["O", 0.7895, 0.3437, 0.6061], ["O", 0.1864, 0.326, 0.9016], ["Nb", 0.3524, 0.6957, 0.8571], ["O", 0.4342, 0.2657, 0.8622], ["Nb", 0.3348, 0.0358, 0.5428], ["Nb", 0.5697, 0.9814, 0.0874], ["O", 0.7222, 0.6567, 0.3748], ["Nb", 0.1225, 0.1752, 0.9411], ["O", 0.9333, 0.4167, 0.7896], ["Nb", 0.115, 0.8147, 0.9966], ["O", 0.2687, 0.1547, 0.0312], ["O", 0.8206, 0.9051, 0.3007], ["O", 0.0341, 0.8474, 0.675], ["Tb", 0.4152, 0.5902, 0.104], ["O", 0.4904, 0.0949, 0.9909], ["O", 0.239, 0.8065, 0.8877], ["Tb", 0.5455, 0.1154, 0.7893], ["O", 0.2435, 0.3888, 0.4538], ["O", 0.1123, 0.3109, 0.2583], ["O", 0.4285, 0.4795, 0.2998], ["O", 0.5069, 0.6734, 0.4792], ["O", 0.2678, 0.9326, 0.371], ["O", 0.1693, 0.0073, 0.5628], ["O", 0.9612, 0.1869, 0.8544], ["Nb", 0.3371, 0.4122, 0.8307], ["O", 0.1704, 0.9298, 0.1027], ["O", 0.4311, 0.899, 0.5191], ["Nb", 0.9049, 0.4775, 0.6338], ["O", 0.4551, 0.7496, 0.966], ["O", 0.5949, 0.4318, 0.4845], ["O", 0.9589, 0.0114, 0.4878], ["O", 0.0023, 0.3659, 0.0394], ["O", 0.4414, 0.9557, 0.1865], ["O", 0.9845, 0.8713, 0.9263], ["O", 0.6536, 0.8417, 0.1159]]}, "run_times": ["r²SCAN and HSE06 on the channel's crystal in our DFT code (4 atoms): 11 s on 16 vCPUs (Intel Xeon).", "melt and quench of the insulator on the channel with PET-MAD, 10 runs (276 atoms): 1,128 to 3,268 s each on 16 vCPUs (AMD EPYC, Intel Xeon).", "r²SCAN relaxation of the stack in our DFT code, 10 runs (366 atoms): 390 to 1,088 s each on 16 vCPUs (AMD EPYC, Intel Xeon).", "melt, quench and vibrations of the glass with PET-MAD, on its energy's gradient, 6 runs (99 atoms): 2,716 to 3,591 s each on 4 vCPUs (AMD EPYC).", "r²SCAN relaxation of the glass in our DFT code, 6 runs (99 atoms): 155 to 1,109 s each on 16 vCPUs (AMD EPYC, Intel Xeon).", "levels of the glass in our DFT code, once with HSE06 and twice with dielectric-dependent PBE0, 6 runs (99 atoms): 254 to 998 s each on 16 vCPUs (AMD EPYC, Intel Xeon)."]}